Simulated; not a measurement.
{"formula": "SrCaO2", "space_group": "R-3m", "property": "surface energy and band edges", "of": {"face": "(1 0 -1 7)", "termination": "half a plane of Sr, with O at 0.54 Å beneath it as cut"}, "method": {"name": "r²SCAN on a slab, with HSE06 for the band edges that are marked so", "program": "dft", "known_error": "In our tests on ten faces, ionisation energies were on average 0.4 eV off in HSE06 and 0.8 in r²SCAN, and up to 1.1 and 1.7 too low (MgO), and seven faces' affinities 0.3 and 0.4 eV off on average, and up to 0.9 and 1.2; the surface energy is untested."}, "notes": ["The band edges are the crystal's own, and leave out the face's states in the gap.", "The cut leaves half of one plane on each side, and a face that ends in a whole plane can have very different values.", "The cut breaks 15.5 Sr–O (2.54 Å) and 6.2 Ca–O (2.44 Å) bonds per nm², for the two new faces together.", "The slab is bare and stoichiometric. A learned potential (PET-OMat) chose its cut and starting positions, from which r²SCAN relaxed it, with its middle held. A reconstruction may have been missed.", "The remaining notes are on the crystal's structure and ground state.", "The gap in r²SCAN is typically 20 to 30% too narrow, by our tests."], "caution": "Some of these results are doubtful; see the notes after them.", "structure": {"cell": {"a": 3.517, "c": 17.289}, "sites": [["Sr", "3a", 0, 0, 0], ["Ca", "3b", 0, 0, 0.5], ["O", "6c", 0, 0, 0.2452]], "relaxed_in": "r²SCAN", "starting_structure": "a calculated one from the Alexandria database", "slab": {"atoms": 80, "thickness_A": 19.2, "surface_cell": {"a": 7.03, "b": 9.32, "gamma": 100.9}}}, "values": {"surface_energy_J_per_m2": 1.04, "ionisation_energy_eV": 3.46, "electron_affinity_eV": -0.44, "ionisation_energy_hse06_eV": 4.05, "electron_affinity_hse06_eV": -0.88, "gap_at_face_eV": 2.5, "filled_surface_states_above_valence_top_eV": 0.11, "empty_surface_states_below_conduction_bottom_eV": 1.29, "tensile_surface_stress_averaged_over_directions_N_per_m": 0.8, "outer_atoms_move_out_from_slab_middle_A": {"Sr": 0.02}}, "ground_state": {"method": "r²SCAN", "program": "dft", "energy_above_hull_meV_per_atom": 28, "magnetic_order": "none"}, "notes_on_the_results": {"notes": ["The lowest of the face's empty states lies only 0.85 eV under the vacuum level, and so may reach well outside the face.", "Another cut of this face gives 1.06 J/m².", "The remaining notes are on the crystal's structure and ground state.", "Learned potentials relaxed some other structures of this formula and put them higher, and DFT didn't calculate them, so one may still be lower."]}, "run_times": {"this_property": ["The learned potential PET-OMat, first guess at the structure, which DFT may not use (4 atoms): 9 s on 4 vCPUs (AMD EPYC).", "The learned potential PET-OMat, screening and relaxations of candidate slabs, 3 runs (at most 128 atoms): from 30 s (1 face) to 1.8 min (13 faces) on 16 vCPUs (AMD EPYC), summing to 2.9 min.", "r²SCAN relaxation in a fixed cell, 8 runs (cell with vacuum): from 9 s (24 atoms, 15 k-points, 4 steps) to 51 s (80 atoms, 6 k-points, 5 steps) on 16 vCPUs (AMD EPYC), summing to 3.6 min.", "r²SCAN single point, 6 runs: from 7 s (4 atoms, 180 k-points) to 33 s (40 atoms, 4 k-points, cell with vacuum) on 4 vCPUs (AMD EPYC), summing to 1.7 min.", "r²SCAN single point, 9 runs (cell with vacuum): from 13 s (36 atoms, 18 k-points) to 48 s (80 atoms, 9 k-points) on 16 vCPUs (AMD EPYC), summing to 4.2 min.", "r²SCAN single point with band energies, 4 runs (cell with vacuum): from 31 s (36 atoms, 18 k-points, bands at 28 k-points) to 78 s (80 atoms, 9 k-points, bands at 17 k-points) on 16 vCPUs (AMD EPYC), summing to 3.8 min.", "r²SCAN single point with band energies (4 atoms, 108 k-points, bands at 1 k-point): 4 s on 4 vCPUs (AMD EPYC).", "HSE06 single point (4 atoms, 108 k-points): 6 s on 16 vCPUs (AMD EPYC).", "HSE06 single point, 4 runs (cell with vacuum): from 2.5 min (24 atoms, 8 k-points) to 56 min (56 atoms, 4 k-points) on 16 vCPUs (AMD EPYC), summing to 87 min.", "Together these used 27 vCPU-hours.", "These runs were for 4 cuts of its faces together."]}}